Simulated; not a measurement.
{"material": "amorphous SiO₂/largely crystalline HfO₂ with an oxide layer of 75% Ti and 25% In", "family": "dipole layers between amorphous silica and largely crystalline hafnia", "design": {"dopant": "In", "codopant": "Ti", "share": 75}, "added_cations_1e14_per_cm2": {"In": 1.81, "Ti": 5.44}, "method": "Learned potentials made this structure. NEP89 quenched the two films, and PET-MAD relaxed them, and then, with every mass set to 25 u, melted the middle of the stack at 5000 K, held it at 3200 K for 4.5 ps, cooled it to 1400 K in 9 ps and then to 100 K, and relaxed it. r²SCAN at 500 eV (PAW, Γ point, dipole correction) then relaxed it for up to 12 steps, towards 0.12 eV/Å. Atoms tagged 0 stayed where the potentials put them, and those tagged 2 moved as one body. The undoped stacks' and crystalline oxides' values were calculated beforehand in the DFT code, with the same PAW files. A threshold shift is the vacuum step of a blank, which is the same stack with a layer of HfO₂, less this stack's.", "check_against_measurements": "This method missed its check: for six elements, differences between mean shifts were 0.32 V off, where 0.25 was allowed and predicting no change gives 0.44. That supports a large change's direction, and not its size. The other quantities are unchecked. No measured shift was compared for In. Measured with Ti alone, in other stacks: about +0.25 V for 1 nm of its oxide (Maeng et al., Applied Physics Letters 96, 082905, 2010).", "limits": "There is no silicon channel, gate metal or fixed charge, and the layer was put at the interface by hand. The potentials have no explicit long-range electrostatics. PET-MAD's energies favour large dipoles more than r²SCAN's do, so it probably exaggerates differences between layers. The slab's free faces can set its gap. The melt's height is fixed by an assumed volume for each oxide, which the added thickness mostly repeats.", "note": "This is one small glass. Its step scatters from glass to glass by 0.6 to 1.2 V, depending on the layer, so only the mean of many is a prediction. A state's shares are as the DFT code divides it among the atoms, and another division would give other shares.", "zero_of_the_shifts": "The blank only adds HfO₂ to HfO₂, which should shift nothing, yet its vacuum step lies 0.26 ± 0.05 V from that of the stack with no layer, for an unknown cause. So the zero of these shifts is unsure by about that much, and those from the blank were mostly more negative than the measured ones. This layer's mean shift is negative from the blank and positive from the stack with no layer, so the calculation doesn't show which way it moves a threshold.", "threshold_shift_of_all_cells_V": {"mean": -0.133, "standard_error": 0.06, "cells": 127, "mean_from_the_stack_with_no_layer": 0.128}, "r2SCAN": {"vacuum_step_hafnia_less_silica_eV": -2.002, "slab_gap_eV": 2.657, "highest_filled_state_shares": {"O": 0.94, "Si": 0.03, "Hf": 0.0, "In": 0.03, "Ti": 0.0}, "lowest_empty_state_shares": {"O": 0.21, "Si": 0.0, "Hf": 0.05, "In": 0.0, "Ti": 0.73}, "threshold_shift_V": 0.418, "largest_force_left_eV_per_angstrom": 0.096, "dopants": {"In": {"effective_coordination_number": 3.75, "oxygen_bond_angstrom": 2.056, "share_of_its_oxygens_on_Si": 0.75, "share_of_its_oxygens_on_Hf": 0.0}, "Ti": {"effective_coordination_number": 4.25, "oxygen_bond_angstrom": 1.853, "share_of_its_oxygens_on_Si": 0.38, "share_of_its_oxygens_on_Hf": 0.54}}, "Si_O_Si_bridges": 38, "oxygens_on_one_Si": 20, "O_O_bonds": 0}, "structure_from_the_learned_potentials": {"cell_angstrom": [10.5, 10.5, 29.0], "elements": "O O Si O O O O Si O O O Si O O O Si O Si Si O O O O O O O Si O Si Si O O O Si O O Si O Si O Si O O O O Si O O Si O Si O O O O Si O O Si O O Si Si O O Si Si O Si Si O O O Hf O Hf O Hf Hf Hf Hf Hf O O O O O Hf O O O O O O O Hf O Hf O Hf O Hf O O Hf O Hf O Hf O O O Hf O O O O Hf O O O O O Hf O Hf Hf O O O Hf O Hf O O O O Hf O Hf O O O O In O Ti O O O In Ti O O O O O O Ti Ti O O Ti O Ti O O", "tags": "01110110011110011111010011011001010100000110011000001100011110110000110111122212122222121112121122212221112212111122212212121121121111112222212111111111111111111111111", "positions_angstrom": [[8.967, 6.445, 8.248], [5.742, 9.888, 17.701], [2.634, 3.136, 11.727], [5.111, 6.806, 9.771], [9.405, 0.626, 8.135], [9.613, 2.662, 11.498], [9.171, 4.916, 10.374], [9.169, 3.607, 6.38], [5.308, 5.463, 5.421], [5.13, 9.133, 14.374], [10.397, 4.481, 15.366], [9.57, 5.428, 14.291], [5.768, 9.349, 10.249], [7.286, 8.563, 8.012], [1.901, 3.538, 7.662], [4.322, 2.976, 19.053], [8.459, 10.329, 10.634], [2.074, 4.388, 9.018], [9.593, 10.337, 9.511], [2.743, 9.413, 9.629], [4.008, 9.13, 7.501], [3.651, 4.743, 9.211], [6.119, 5.39, 7.853], [0.86, 5.498, 8.922], [1.924, 8.995, 14.343], [4.248, 3.131, 11.551], [3.455, 10.267, 8.497], [8.892, 4.594, 13.079], [0.138, 1.458, 11.738], [6.698, 5.622, 6.302], [3.082, 10.198, 5.339], [0.373, 0.532, 10.341], [2.336, 0.606, 7.673], [9.303, 0.539, 16.413], [7.866, 4.524, 5.954], [3.888, 3.833, 15.485], [9.377, 0.523, 6.508], [7.292, 7.122, 5.946], [1.704, 3.716, 6.059], [3.676, 7.601, 5.206], [1.979, 0.696, 6.078], [10.255, 0.476, 12.925], [0.26, 6.311, 13.636], [3.804, 6.419, 7.386], [4.608, 0.813, 9.019], [4.94, 7.757, 13.485], [6.182, 1.402, 11.078], [8.884, 2.026, 6.055], [8.414, 7.812, 8.923], [9.402, 3.874, 7.965], [4.685, 5.792, 8.577], [0.396, 0.261, 5.93], [1.834, 3.57, 10.385], [5.848, 2.601, 13.535], [2.661, 4.949, 5.496], [9.754, 5.168, 8.87], [0.123, 4.007, 5.697], [1.763, 1.747, 12.034], [5.817, 2.729, 11.913], [5.895, 7.639, 12.201], [7.644, 7.503, 10.318], [7.172, 8.71, 6.378], [8.654, 3.984, 11.597], [5.433, 6.536, 14.506], [8.358, 9.813, 6.009], [4.127, 9.036, 5.885], [3.829, 6.07, 5.803], [2.122, 2.226, 5.502], [6.058, 7.82, 10.611], [5.124, 0.301, 10.537], [5.762, 9.239, 5.712], [9.754, 8.739, 9.134], [0.678, 6.869, 19.921], [0.062, 3.554, 17.33], [7.039, 3.742, 11.478], [3.798, 9.432, 22.26], [0.297, 5.551, 23.74], [2.046, 1.596, 23.363], [5.393, 10.288, 19.657], [7.294, 4.188, 22.27], [5.495, 5.822, 19.474], [2.047, 6.848, 23.368], [9.037, 5.598, 21.788], [7.299, 7.996, 23.794], [9.034, 0.347, 21.776], [0.296, 7.994, 23.79], [3.715, 9.327, 20.127], [0.296, 4.185, 22.265], [7.388, 9.837, 20.033], [7.111, 7.926, 16.388], [7.95, 2.02, 19.239], [5.549, 8.318, 21.979], [5.541, 3.853, 18.423], [2.045, 5.597, 21.784], [3.091, 2.498, 18.156], [1.458, 9.105, 16.249], [7.294, 2.743, 23.792], [7.296, 9.434, 22.26], [9.043, 3.072, 21.976], [9.156, 5.673, 19.664], [9.045, 8.318, 21.976], [0.295, 9.433, 22.261], [7.291, 0.301, 23.734], [0.19, 4.281, 20.053], [7.552, 8.622, 18.28], [3.321, 0.479, 16.088], [9.042, 1.597, 23.362], [5.544, 3.071, 21.978], [1.825, 8.611, 19.487], [5.548, 5.6, 21.786], [8.39, 10.223, 15.387], [6.184, 7.615, 19.336], [2.026, 4.294, 14.898], [1.962, 10.134, 18.108], [3.798, 0.298, 23.733], [2.048, 3.068, 21.973], [0.296, 2.741, 23.785], [1.887, 5.34, 19.677], [5.543, 0.348, 21.774], [3.797, 7.992, 23.79], [7.291, 4.976, 20.071], [2.046, 8.318, 21.976], [3.682, 8.406, 16.479], [5.548, 6.847, 23.372], [8.867, 7.281, 18.631], [7.331, 3.011, 17.659], [5.544, 1.594, 23.363], [0.235, 9.649, 20.143], [3.756, 4.154, 20.094], [0.288, 0.3, 23.732], [9.41, 0.751, 19.616], [0.325, 1.881, 18.523], [3.229, 6.514, 17.032], [0.406, 0.358, 16.199], [8.866, 4.468, 17.949], [1.644, 7.663, 17.68], [7.293, 5.551, 23.75], [9.045, 6.848, 23.372], [3.793, 2.74, 23.792], [3.796, 4.184, 22.267], [2.043, 0.345, 21.78], [6.764, 4.29, 15.928], [3.796, 5.55, 23.742], [10.223, 8.239, 15.824], [2.221, 9.94, 11.473], [3.468, 6.597, 19.199], [1.689, 7.509, 13.43], [8.972, 2.144, 16.582], [8.948, 10.275, 17.886], [2.402, 6.234, 15.228], [9.371, 9.291, 12.144], [4.724, 9.799, 16.062], [8.363, 8.21, 13.425], [4.953, 1.646, 19.621], [5.256, 6.12, 17.286], [6.043, 1.885, 16.476], [8.395, 6.225, 15.109], [2.244, 4.065, 12.987], [6.533, 6.168, 15.84], [5.506, 3.083, 15.246], [0.885, 8.438, 11.993], [4.052, 0.211, 11.745], [8.581, 8.336, 15.153], [1.697, 4.907, 17.684], [2.051, 1.308, 17.265], [3.457, 7.411, 12.914], [1.446, 2.678, 16.087]]}, "structure_after_r2SCAN": {"cell_angstrom": [10.5, 10.5, 29.0], "elements": "O O Si O O O O Si O O O Si O O O Si O Si Si O O O O O O O Si O Si Si O O O Si O O Si O Si O Si O O O O Si O O Si O Si O O O O Si O O Si O O Si Si O O Si Si O Si Si O O O Hf O Hf O Hf Hf Hf Hf Hf O O O O O Hf O O O O O O O Hf O Hf O Hf O Hf O O Hf O Hf O Hf O O O Hf O O O O Hf O O O O O Hf O Hf Hf O O O Hf O Hf O O O O Hf O Hf O O O O In O Ti O O O In Ti O O O O O O Ti Ti O O Ti O Ti O O", "tags": "01110110011110011111010011011001010100000110011000001100011110110000110111122212122222121112121122212221112212111122212212121121121111112222212111111111111111111111111", "positions_angstrom": [[8.967, 6.445, 8.248], [5.457, 9.78, 17.751], [2.581, 3.139, 11.738], [5.11, 6.807, 9.77], [9.405, 0.626, 8.135], [9.571, 2.646, 11.515], [9.167, 4.909, 10.374], [9.169, 3.607, 6.38], [5.308, 5.463, 5.421], [4.966, 9.042, 14.428], [10.232, 4.409, 15.356], [9.411, 5.393, 14.312], [5.761, 9.348, 10.268], [7.286, 8.563, 8.012], [1.901, 3.538, 7.662], [4.07, 2.866, 19.11], [8.443, 10.349, 10.631], [2.073, 4.384, 9.015], [9.584, 10.34, 9.512], [2.741, 9.402, 9.624], [4.008, 9.13, 7.501], [3.646, 4.749, 9.218], [6.119, 5.39, 7.853], [0.86, 5.498, 8.922], [1.675, 8.825, 14.405], [4.205, 3.135, 11.634], [3.455, 10.267, 8.497], [8.807, 4.585, 13.055], [0.1, 1.442, 11.752], [6.698, 5.622, 6.302], [3.082, 10.198, 5.339], [0.364, 0.532, 10.349], [2.336, 0.606, 7.673], [9.053, 0.456, 16.464], [7.866, 4.524, 5.954], [3.729, 3.53, 15.364], [9.377, 0.523, 6.508], [7.292, 7.122, 5.946], [1.704, 3.716, 6.059], [3.676, 7.601, 5.206], [1.979, 0.696, 6.078], [10.213, 0.438, 12.922], [0.082, 6.351, 13.726], [3.804, 6.419, 7.386], [4.608, 0.813, 9.019], [4.83, 7.697, 13.485], [6.14, 1.402, 11.072], [8.884, 2.026, 6.055], [8.414, 7.812, 8.923], [9.402, 3.874, 7.965], [4.685, 5.792, 8.577], [0.396, 0.261, 5.93], [1.83, 3.533, 10.36], [5.906, 2.526, 13.524], [2.661, 4.949, 5.496], [9.754, 5.168, 8.87], [0.123, 4.007, 5.697], [1.718, 1.751, 12.073], [5.79, 2.723, 11.913], [5.81, 7.629, 12.214], [7.637, 7.52, 10.332], [7.172, 8.71, 6.378], [8.609, 3.969, 11.573], [5.306, 6.448, 14.483], [8.358, 9.813, 6.009], [4.127, 9.036, 5.885], [3.829, 6.07, 5.803], [2.122, 2.226, 5.502], [6.042, 7.818, 10.625], [5.095, 0.291, 10.54], [5.762, 9.239, 5.712], [9.746, 8.741, 9.148], [0.438, 6.762, 19.959], [-0.177, 3.472, 17.302], [6.992, 3.742, 11.44], [3.518, 9.339, 22.327], [0.017, 5.458, 23.807], [1.765, 1.503, 23.43], [5.127, 10.163, 19.717], [7.014, 4.095, 22.337], [5.235, 5.735, 19.51], [1.767, 6.755, 23.435], [8.756, 5.505, 21.855], [7.018, 7.903, 23.862], [8.754, 0.254, 21.844], [0.016, 7.901, 23.858], [3.437, 9.219, 20.195], [0.016, 4.092, 22.332], [7.119, 9.735, 20.086], [6.9, 7.816, 16.443], [7.698, 1.936, 19.305], [5.269, 8.225, 22.046], [5.285, 3.748, 18.482], [1.765, 5.504, 21.852], [2.856, 2.397, 18.185], [1.215, 9.014, 16.302], [7.014, 2.65, 23.86], [7.016, 9.341, 22.327], [8.763, 2.979, 22.043], [8.895, 5.558, 19.725], [8.765, 8.225, 22.043], [0.015, 9.34, 22.329], [7.01, 0.208, 23.801], [-0.073, 4.186, 20.164], [7.3, 8.53, 18.325], [3.042, 0.334, 16.123], [8.762, 1.504, 23.429], [5.264, 2.978, 22.046], [1.554, 8.518, 19.545], [5.267, 5.507, 21.854], [8.144, 10.146, 15.427], [5.896, 7.538, 19.362], [1.892, 4.13, 14.882], [1.695, 10.032, 18.168], [3.518, 0.205, 23.8], [1.768, 2.975, 22.04], [0.016, 2.648, 23.853], [1.626, 5.211, 19.744], [5.263, 0.255, 21.842], [3.516, 7.9, 23.858], [7.022, 4.879, 20.124], [1.766, 8.225, 22.043], [3.434, 8.292, 16.509], [5.268, 6.754, 23.44], [8.59, 7.195, 18.746], [7.095, 2.929, 17.726], [5.264, 1.501, 23.43], [-0.038, 9.559, 20.204], [3.482, 4.01, 20.165], [0.008, 0.208, 23.8], [9.164, 0.673, 19.664], [0.067, 1.805, 18.55], [2.984, 6.416, 17.104], [0.156, 0.265, 16.25], [8.644, 4.382, 18.001], [1.41, 7.565, 17.731], [7.013, 5.458, 23.817], [8.765, 6.755, 23.439], [3.513, 2.647, 23.86], [3.516, 4.092, 22.334], [1.763, 0.252, 21.847], [6.563, 4.201, 15.987], [3.516, 5.457, 23.809], [9.948, 8.177, 15.963], [2.176, 9.92, 11.45], [3.225, 6.454, 19.274], [1.542, 7.436, 13.356], [8.734, 2.065, 16.612], [8.681, 10.207, 17.939], [2.301, 6.009, 15.292], [9.291, 9.267, 12.151], [4.473, 9.687, 16.111], [8.289, 8.168, 13.433], [4.708, 1.527, 19.658], [5.015, 6.014, 17.309], [5.884, 1.778, 16.511], [8.197, 6.145, 15.117], [2.111, 4.108, 12.949], [6.332, 6.075, 15.87], [5.411, 2.937, 15.216], [0.811, 8.415, 11.946], [4.011, 0.19, 11.744], [8.367, 8.274, 15.177], [1.435, 4.8, 17.758], [1.801, 1.209, 17.307], [3.345, 7.381, 12.92], [1.23, 2.568, 16.113]]}, "run_times": ["melt and quench of 2 cells with the learned potential PET-MAD, 64 runs (167 atoms): 2,274 to 6,223 s each on 4 vCPUs (AMD EPYC, Intel Xeon).", "r²SCAN relaxation, 128 runs (167 atoms): 106 to 886 s each on 16 vCPUs (AMD EPYC, Intel Xeon).", "HSE06 single point, 4 runs (167 atoms): 436 to 831 s each on 16 vCPUs (AMD EPYC, Intel Xeon)."]}